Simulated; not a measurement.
{"film": "amorphous In–Zn oxide (In:Zn = 2:1)", "defect": "an oxygen vacancy", "method": "Plane-wave PAW DFT in VASP 6.6.1, with the potentials In_d, Ga_d_GW, Zn, O and H, at 450 eV, in a periodic amorphous cell of about 72 metal atoms, made self-consistent at the one k-point (¼, ¼, ¼). Each run begins with a rough one in PBEsol, which in a charged cell gives a BRMIX warning, as it starts from neutral atoms. Every run is a single point at a structure that r²SCAN relaxed in our DFT code, in a cell that a learned potential had quenched. A defect's structure is a minimum from a search about one site. It needn't be the lowest there, nor its charge the stable one. The cell has one defect for about 100 O, and a uniform background cancels any charge. Its O are matched to the perfect film's by the least movement, which also names any vacant site, and a distance from the defect is from the nearest of that site and its H. r²SCAN and LAK are meta-GGAs, and HSE06 is a screened hybrid. A quadrupole coupling, as NMR sees it, is C_Q = eQV_zz/h, where V_zz is the largest principal value in size of the electric field gradient at the nucleus, with the atoms at rest and no spin. η is that tensor's asymmetry, from 0 to 1, and near 1 the sign of C_Q means little. Q is 2.85783 for ²H, −25.58 for ¹⁷O, 772 for ¹¹⁵In, 107 for ⁷¹Ga and 122 for ⁶⁷Zn, in mb (Pyykkö, Mol. Phys. 116, 1328, 2018), the last good to 8%. The cores are frozen, so their polarisation is left out. The atoms described are any H, any hydroxyl's O, the nearest metal to any H on metal and, where electrons are trapped, the nearby metal or pair of metals whose spheres gain most s electrons in r²SCAN. Beside an H, those must also match the metals that hold the electrons in our DFT code. If that leaves no O or no metal, the most changed one is added, which is that within 4 Å whose 1s level the defect moves most, up or down. In, Ga and Zn count as bonded to O within 2.65, 2.35 and 2.5 Å, and to H within 2.45, 2.2 and 2.25, and H to O within 1.3.", "film's_making": "The film is modelled by 8 cubic, periodic and stoichiometric cells of 168 atoms, with no surface and no hydrogen of their own. A learned potential cooled each from a melt, at 30 K/ps from 1,900 to 700 K, at no pressure. Most compositions were cooled more slowly, but those like this one then tend to crystallise. r²SCAN relaxed the cells to zero pressure, though a cube keeps a shear stress of about 1 GPa, and aged them: it put a vacancy (neutral, and +2) or a proton at each O, or a hydride beside each metal atom, relaxed, undid that and relaxed again, and kept any form that was over 0.04 eV lower with no O–O or metal–metal bond. A wider search can still find lower ones. A sputtered or ALD film isn't made so, and its structure may differ.", "known_errors": "Against PySCF's r²SCAN with all electrons in 11 small molecules, the gradients at In, Ga and Zn were on average 10 to 12% too small with the usual potentials, and 2 to 4% with semicore ones, which free the next s and p shells. With either they were about 4% too small at O, and 3% too large at H. In four cells of amorphous InGaZnO₄, semicore potentials raised In's by 10%, Ga's by 9% and Zn's by 4%. No value here is corrected for that. In five defects' cells with the usual potentials, a cutoff of 600 eV or four k-points moved an element's in r²SCAN by under 1% on average. No larger cell was tried, and no second code has repeated a film.", "lab_check": "Against seven measured couplings of Zn, Ga and O in crystalline oxides and hydroxides, r²SCAN's median miss was 20%, which misses our bar of 15%, LAK's 20% and HSE06's 18%. r²SCAN's were 20 to 26% too small at three Ga, 43% at the one Zn, and up to 17% too large at three O. With semicore potentials, which we tried afterwards, its median miss was 18%. We found none at In or H, or in a film.", "series": "Quadrupole couplings: oxygen vacancies in amorphous In–Zn oxide (In:Zn = 2:1)", "cell": {"name": "cell 5, site 150", "atoms_with_no_defect": "In48 Zn24 O96", "side_Å": 12.98, "film's_density_g/cm³": 6.48}, "charge": "0", "metals_about_the_vacant_site_in_the_perfect_film": "In3", "atoms_within_4_Å_of_the_defect_or_described_below,_by_their_numbers_in_this_cell,_xyz_in_Å": "the vacant site: 0.00 0.00 0.00; In 46: 1.47 0.29 0.87; In 6: 0.97 -1.89 -0.82; O 138: -1.92 0.56 -1.19; In 0: -2.29 -0.13 0.93; O 113: -1.06 -0.87 2.38; O 86: -0.34 -1.52 -2.44; O 122: -2.06 -2.15 0.00; O 81: 0.74 1.42 2.52; In 36: -0.43 0.59 -2.93; In 19: -1.45 2.73 -0.61; O 156: -2.12 2.00 1.32; Zn 60: -2.39 -1.47 -1.80; O 117: 0.95 -3.06 1.00; O 97: 2.90 1.71 0.25; O 75: 2.87 -1.28 -1.47; O 110: 3.05 -1.16 1.55; O 164: -0.70 2.65 -2.54; In 8: -1.25 -3.00 1.90; O 93: -0.11 3.82 0.62", "about_this_form": ["This form is a minimum in r²SCAN, but not in HSE06. Relaxing it in HSE06 in our DFT code led to another structure, with a move of 0.6 Å. All values here, HSE06's included, are at r²SCAN's structure.", "In r²SCAN this form's highest filled level lies 0.3 to 0.7 eV under the conduction edge. "], "nuclei": [{"nucleus": "¹⁷O of atom 138", "is": "the most changed O within 4 Å", "neighbours_(and_how_many_O_each_metal_has)": "Zn at 2.17 Å (5 O), In at 2.27 Å (5 O), In at 2.28 Å (5 O), In at 2.30 Å (5 O), In at 2.31 Å (6 O)", "from_the_defect_Å": 2.33, "in_the_perfect_film": "Zn at 2.08 Å (5 O), In at 2.15 Å (6 O), In at 2.20 Å (5 O), In at 2.40 Å (5 O), In at 2.42 Å (6 O)", "moved_from_there_Å": 0.33, "in_the_perfect_film_in_r²SCAN": {"C_Q_MHz": 2.53, "η": 0.62}, "C_Q_MHz": {"r²SCAN": 1.8, "LAK": 1.67, "HSE06": 1.91}, "η": {"r²SCAN": 0.85, "LAK": 0.85, "HSE06": 0.87}}, {"nucleus": "¹¹⁵In of atom 46", "is": "a metal with a share of the trapped electrons", "neighbours": "O at 2.11, 2.13 and 2.25 Å; nearest metal In at 2.80 Å", "from_the_defect_Å": 1.73, "in_the_perfect_film": "O at 2.03, 2.05, 2.13, 2.14 and 2.41 Å; nearest metal In at 3.09 Å", "moved_from_there_Å": 0.3, "s_electrons_gained_in_r²SCAN": 0.17, "in_the_perfect_film_in_r²SCAN": {"C_Q_MHz": -208, "η": 0.33}, "C_Q_MHz": {"r²SCAN": -269, "LAK": -286, "HSE06": -287}, "η": {"r²SCAN": 0.74, "LAK": 0.68, "HSE06": 0.72}}, {"nucleus": "¹¹⁵In of atom 6", "is": "a metal with a share of the trapped electrons", "neighbours": "O at 2.10, 2.12, 2.15 and 2.16 Å; nearest metal In at 2.80 Å", "from_the_defect_Å": 2.28, "in_the_perfect_film": "O at 2.10, 2.14, 2.15, 2.16, 2.18 and 2.54 Å; nearest metal In at 3.09 Å", "moved_from_there_Å": 0.4, "s_electrons_gained_in_r²SCAN": 0.07, "in_the_perfect_film_in_r²SCAN": {"C_Q_MHz": 171, "η": 0.19}, "C_Q_MHz": {"r²SCAN": 98, "LAK": -107, "HSE06": -103}, "η": {"r²SCAN": 1.0, "LAK": 0.88, "HSE06": 0.93}}], "other_atoms_within_4_Å": {"columns": "the atom (and its neighbours), its distance from the defect in Å, C_Q in MHz in the perfect film in r²SCAN, the same here in r²SCAN, LAK and HSE06, and η here in r²SCAN", "rows": ["In 0 (5 O, was 6 O) 2.48 -157 -304 -300 -321 0.68", "O 113 (In3, was In3Zn) 2.75 3.17 4.19 3.92 4.50 0.68", "O 86 (In3Zn) 2.90 -3.47 3.11 2.84 3.33 0.85", "O 122 (In2Zn2, was In3Zn2) 2.98 2.69 4.24 3.90 4.50 0.44", "O 81 (In4) 2.98 -2.30 -2.57 -2.39 -2.65 0.33", "In 36 (5 O) 3.01 166 117 116 123 0.34", "In 19 (5 O) 3.16 376 333 329 349 0.20", "O 156 (In3Zn) 3.20 -2.15 -2.14 -2.03 -2.22 0.43", "Zn 60 (5 O) 3.34 -14.4 20.1 20.4 -20.4 0.96", "O 117 (In4) 3.36 2.92 2.69 2.51 2.79 0.47", "O 97 (In3) 3.37 5.54 5.52 5.16 5.82 0.55", "O 75 (InZn3, was In2Zn2) 3.47 -2.48 4.33 3.99 4.55 0.57", "O 110 (In2Zn2) 3.61 -2.02 1.65 -1.68 1.66 0.96", "O 164 (In3) 3.74 5.99 5.74 5.29 6.04 0.32", "In 8 (6 O) 3.76 166 140 138 148 0.27", "O 93 (In4) 3.87 2.51 2.85 2.69 2.95 0.24"]}, "run_times": ["r²SCAN ground state, with core levels and field gradients, in VASP, 2 runs (167 to 168 atoms): 503 to 785 s each on 16 vCPUs (AMD EPYC, Intel Xeon).", "LAK ground state, with core levels and field gradients, in VASP (167 atoms): 854 s on 16 vCPUs (Intel Xeon).", "HSE06 ground state, with core levels and field gradients, in VASP (167 atoms): 2,778 s on 16 vCPUs (Intel Xeon)."]}